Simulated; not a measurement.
{"formula": "BaCa(CO3)2", "space_group": "P321", "property": "point defect", "of": {"defect": "N on O's site", "site": ["O", "6g", 0.1902, 0.5139, 0.6401]}, "method": {"name": "r²SCAN supercell at one k-point, searched from several starting structures in PBEsol, corrected for its size, and set against HSE06's band edges", "program": "VASP 6.6.1, with our DFT code for the band edges and the permittivity, and pydefect 0.10.1 for the correction", "known_error": "Twenty-four acceptors' levels were 0.26 eV from measured ones on average, and mostly too deep; formation energies were 0.5 eV off for Schottky and Frenkel pairs, nearly all in halides, and a like calculation of neutral oxygen vacancies was 0.8 eV off."}, "notes": ["The remaining notes are on the crystal's structure and ground state.", "The gap in r²SCAN is typically 20 to 30% too narrow, by our tests."], "caution": "Some of these results are doubtful; see the notes after them.", "structure": {"cell": {"a": 8.69, "c": 6.125}, "sites": [["Ba", "3e", 0.3122, 0, 0], ["Ca", "3f", 0.6387, 0, 0.5], ["C", "2c", 0, 0, 0.2656], ["C", "2d", "1/3", "2/3", 0.1833], ["C", "2d", "1/3", "2/3", 0.6439], ["O", "6g", 0.0051, 0.8547, 0.2593], ["O", "6g", 0.1791, 0.6539, 0.1807], ["O", "6g", 0.1902, 0.5139, 0.6401]], "relaxed_in": "r²SCAN", "starting_structure": "a measured one from the Crystallography Open Database"}, "values": {"host_band_gap_eV": 6.1, "stable_charges": [0, -1], "further_charges_may_be_stable": true, "transition_levels": [{"charges": "0/-1", "above_valence_band_eV": 2.67, "below_conduction_band_eV": 3.43}], "formation_energy_with_fermi_level_at_valence_band_top_eV": {"0": 2.69, "-1": 5.36}, "formation_energy_with_fermi_level_in_mid_gap_eV": 2.31, "growth_for_these_energies": {"favours_the_defect": "most", "chemical_potentials_from_elements_at_0_K_eV": {"N": -1.03, "O": -2.87}, "in_equilibrium_with": ["elemental C", "N₂ gas at 1000 K and 1 bar", "solid CaCO₃ from the Materials Project", "solid CaO from the Materials Project"]}, "unpaired_electrons": {"0": 1, "-1": 0}, "capture_of_a_carrier": {"charge_before": 0, "captures": "electron", "zero_phonon_line_eV": 3.43, "relaxation_energy_eV": 1.41, "mean_phonon_energy_meV": 84, "huang_rhys_factor": 16.9, "classical_barrier_to_nonradiative_capture_eV": 0.72, "emission_peak_if_radiative_eV": 2.01, "emission_width_at_300_K_eV": 0.84}}, "ground_state": {"method": "r²SCAN", "program": "our DFT code", "energy_above_hull_meV_per_atom": 0, "magnetic_order": "none"}, "notes_on_the_results": {"notes": ["Charges from +1 to −1 were calculated, in a supercell of 90 atoms whose images lie 10.6 Å apart. There, at one mean-value k-point, away from Γ, VASP relaxed eleven defect structures with PBEsol, and then, with r²SCAN, the best at each charge that the defect held. A relaxation stops, often at its first step in the second functional, once it is predicted to gain under 4 meV more in the first or 8 meV in the second, and that gain is counted. One that runs out of steps may have up to 50 meV left. The size correction (after Kumagai and Oba) uses a static permittivity of 7.0 to 7.9 by axis. Of three sites it is on the one that is lowest at a charge of −1, by 0.21 and 0.22 eV in PBEsol. Its other charges were started only there, and on another site its levels may differ.", "Aligned by the mean electrostatic potential, HSE06's valence-band top lies 0.88 eV below r²SCAN's, and its conduction-band bottom 0.47 eV above r²SCAN's, whose gap is 4.75 eV with the supercell's settings. Unless it is said below, a deep level stays put while those edges move, so its depth changes by that edge's shift.", "At a charge of −1, it has 1 C at 1.29 Å, where O had 1 C at 1.29 Å. At a charge of 0, with one unpaired electron and 71% of the atoms' spin on one N, it has 1 C at 1.31 Å, where O had 1 C at 1.29 Å. At a charge of +1, it has 1 C at 1.30 Å, where O had 1 C at 1.29 Å.", "At a charge of 0 the defect can capture an electron from the conduction-band bottom, which frees 3.43 eV. The atoms then move, by 3.2 amu^½ Å in mass-weighted distance, and give 1.41 eV to phonons, so the emission peaks at 2.01 eV. Of that relaxation, 0.45 eV is the correction for the cell's size, mostly for the ions' polarisation beyond it. The motion and its forces are only those within the cell. By the forces that set off that motion, the phonons' mean energy is 84 meV, and so the Huang–Rhys factor is 17. That makes the band 0.81 eV wide at half its height in the cold, and 0.84 eV at 300 K. The two states' parabolas cross 0.72 eV up, which is the classical barrier to capture without light. Any error in HSE06's gap passes into these energies. Stiff modes rule the phonons' mean energy, so the Huang–Rhys factor is a lower bound. The electron is taken from its band's edge, though by this method it first traps itself in this crystal, by 1.24 eV, which would lower the zero-phonon line by as much. In our tests in GaN, this method's emission peaks were 0.15 to 0.9 eV too low.", "At a charge of +1, but for the move of the valence-band top to HSE06's, holes are bound hardly more deeply than in the perfect crystal, if at all, and may lie on the host. So that charge isn't counted. Whether a charge more positive than 0 is stable isn't known, since that turns on an energy that this method can't give.", "These numbers aren't settled, and are only for information. With the Fermi level at the valence-band top, the formation energy came out at 2.44 eV at a charge of +1. Counted from the valence-band top, the runs put the level (+1/0) at 0.25 eV.", "N₂ and O₂ are taken as no richer than at 1000 K and 1 bar, and all else is at 0 K. With the Fermi level less than 0.74 eV below the conduction-band bottom its energy is below zero, so it would form until it had pushed the Fermi level back.", "Only the nearest neighbours are listed, so longer bonds may be left out. HSE06 often makes so wide a gap too narrow, by a few tenths of an eV or, in the widest, by over 2 eV, so levels may lie further from one edge or both than is given, and one just inside the true gap may be missed. The edges' error also passes into the formation energies of charged states, and of those with a shallow or localised carrier.", "Another form of this crystal is 3 meV per atom lower, so this one may be unstable to a distortion that this supercell can't hold."]}, "run_times": {"this_property": ["Our DFT code, r²SCAN single point (30 atoms, 36 k-points): 22 s on 4 vCPUs (AMD EPYC).", "Our DFT code, HSE06 single point (30 atoms, 18 k-points): 71 s on 16 vCPUs (AMD EPYC).", "Our DFT code, r²SCAN single point with band energies (30 atoms, 60 k-points, bands at 4 k-points): 23 s on 4 vCPUs (AMD EPYC).", "Our DFT code, r²SCAN DFPT Γ-point phonons, permittivity and Born charges with their ground state (30 atoms, 36 k-points, further k-points of its own for the field's response): 93 s on 16 vCPUs (AMD EPYC).", "pydefect, finite-size charge corrections, 12 runs: 2 s each on 4 vCPUs (Intel Xeon), summing to 24 s.", "Its runs, timed or not, include those on the perfect crystal, and any on an element, but not those behind its hull of competing phases."]}}